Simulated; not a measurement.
{"formula": "PaPt2Zn", "space_group": "R-3m", "property": "electric field gradients and quadrupole couplings", "method": {"name": "r²SCAN", "program": "dft", "known_error": "These runs use's own PAW data, which differ from the ground state's."}, "notes": ["The gradients are for atoms at rest. Vzz is the tensor's principal value of largest size. A coupling is the size of eQVzz/h, for the isotope's tabulated quadrupole moment Q (Stone, IAEA, INDC(NDS)-0833, 2021).", "Spin–orbit coupling is left out, which can move the gradients at and beside Pa and Pt. In our tests it moved some heavy elements' by next to nothing, and Bi's in Bi₂Se₃ by over half.", "We haven't compared a gradient at Pt with measurement, so the known error doesn't cover it.", "The remaining notes are on the crystal's structure and ground state.", "Few compounds of Pa have been made, so a missing competing phase is likelier than usual.", "DFT can miss strong correlation in the 5f bands of protactinium, so the real states at the Fermi level may be quite different."], "caution": "Some of these results are doubtful; see the notes after them.", "values": {"sites": {"Pa": {"Vzz_1e21_V_per_m2": null}, "Pt": {"Vzz_1e21_V_per_m2": 11.5, "asymmetry": 0.0, "Vzz_axis": "along c"}, "Zn": {"Vzz_1e21_V_per_m2": 7.24, "asymmetry": 0.0, "isotope": "67Zn", "quadrupole_coupling_size_MHz": 21.4, "highest_NQR_line_MHz": 6.41}}}, "structure": {"cell": {"a": 4.328, "c": 13.856}, "sites": [["Pa", "3a", 0, 0, 0], ["Pt", "6c", 0, 0, 0.2238], ["Zn", "3b", 0, 0, 0.5]], "relaxed_in": "r²SCAN", "starting_structure": "a calculated one from the Open Quantum Materials Database"}, "ground_state": {"method": "r²SCAN", "program": "dft", "energy_above_hull_meV_per_atom": 0, "magnetic_order": "none"}, "notes_on_the_results": {"notes": ["In 10²¹ V/m², Vzz comes out as −8.47 (asymmetry 0.00) at Pa. That isn't given as a value, since the f shell may be partly filled, and this calculation can't be relied on for which of its orbitals are filled.", "By Löwdin's projections in the DFT code, Pt's d orbitals hold 8.94 electrons, and dxy + dx²−y² − (dxz + dyz)/2 − dz² is −0.01, with z along the axis of Vzz. These counts move charge from anions to cations, so they compare only between sites with like neighbours, and to about 0.03 electron. A positive imbalance makes Vzz more positive, but uneven p orbitals, which aren't counted, often outweigh it.", "The gradient at Pt is what is left of large parts that cancel.", "At Zn, a coarser mesh of k-points may change the gradient by up to a quarter, or by 0.04 × 10²¹ V/m² where it is small."]}, "run_times": {"this_property": ["r²SCAN single point with electric field gradients (4 atoms, 16,000 k-points): 3.3 min on 4 vCPUs (Intel Xeon).", "r²SCAN single point with electric field gradients on a coarser k-mesh as a check (4 atoms, 5,600 k-points): 42 s on 4 vCPUs (Intel Xeon).", "r²SCAN single point (4 atoms, 2,700 k-points): 95 s on 4 vCPUs (Intel Xeon).", "Together these used 22 vCPU-minutes."]}}